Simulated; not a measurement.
{"formula": "Ta2CTe2", "space_group": "P-3m1", "property": "one free layer's structure and bands, and the energy to peel it off the crystal", "method": {"name": "r²SCAN+rVV10", "program": "dft", "known_error": "In our tests its exfoliation energies lay within the wide scatter of measurements for three crystals and 35% under the one measurement for a fourth, and of gapless layers only graphene has been compared, whose work function it put 0.3 eV too low."}, "notes": ["The layer's values leave out spin–orbit coupling.", "The shortest contact between the crystal's layers is Te–Te.", "The layer was relaxed with about 14 Å of vacuum between its images, keeping its symmetry, and wasn't tested for distortions or unstable vibrations. Its cell is converged to about 0.3% by its stress, with any steps made between relaxations in fixed cells.", "The space group and the ground state are the bulk crystal's, as are the sizes of the errors in the later notes, though their warnings about the method hold for the layer too."], "caution": "Some of these results are doubtful; see the notes after them.", "structure": {"free_layer": {"layer_group_in_its_standard_setting": "p-3m1", "cell": {"a": 3.419, "b": 3.419, "gamma": 120.0}, "columns": ["element", "x", "y", "height_Å"], "atoms": [["Ta", 0.3333, 0.6667, -1.097], ["Ta", 0.6667, 0.3333, 1.097], ["C", 0.0, 0.0, 0.0], ["Te", 0.6667, 0.3333, -3.102], ["Te", 0.3333, 0.6667, 3.102]], "relaxed_in": "r²SCAN+rVV10"}, "bulk_crystal": {"cell": {"a": 3.419, "c": 9.741}, "sites": [["Ta", "2d", "1/3", "2/3", 0.1127], ["C", "1a", 0, 0, 0], ["Te", "2d", "1/3", "2/3", 0.6815]], "relaxed_in": "r²SCAN+rVV10", "starting_structure": "a calculated one from the Open Quantum Materials Database"}}, "values": {"exfoliation_energy_meV_per_Å2": 26.5, "exfoliation_energy_meV_per_atom": 54, "layer_band_gap_eV": 0.0, "layer_states_at_fermi_level_per_eV_per_atom": 0.21, "layer_band_overlap_eV": 0.45, "layer_work_function_eV": 4.38, "layer_magnetic_order": "none", "layer_thickness_between_outermost_nuclei_Å": 6.2, "layer_strain_when_freed_percent": 0.0, "layer_spacing_in_the_crystal_Å": 9.74, "shortest_contact_between_layers_Å": 4.05}, "ground_state": {"method": "r²SCAN+rVV10", "program": "dft", "energy_above_hull_meV_per_atom": 0, "magnetic_order": "none"}, "notes_on_the_results": {"notes": ["The layer's bands overlap only slightly, and the method makes gaps too narrow, so the real layer may have one."]}, "run_times": {"this_property": ["r²SCAN+rVV10 single point, 7 runs (5 atoms): from 12 s (256 k-points, cell with vacuum) to 30 s (1,792 k-points) on 4 vCPUs (AMD EPYC), summing to 2.4 min.", "r²SCAN+rVV10 single point (5 atoms, 1,792 k-points): 16 s on 16 vCPUs (AMD EPYC).", "r²SCAN+rVV10 relaxation in a fixed cell (5 atoms, 256 k-points, cell with vacuum, 2 steps): 5 s on 16 vCPUs (AMD EPYC).", "r²SCAN+rVV10 single point with band energies, 2 runs (5 atoms, 256 k-points, cell with vacuum): 9 s (bands at 168 k-points) and 9 s (bands at 350 k-points) on 16 vCPUs (AMD EPYC).", "r²SCAN+rVV10 single point with band energies (5 atoms, 256 k-points, bands at 26 k-points, cell with vacuum): 10 s on 4 vCPUs (AMD EPYC).", "Together these used 21 vCPU-minutes."]}}